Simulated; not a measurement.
{"formula": "CaCu2Sb2", "space_group": "P4/nmm", "property": "Bader charges", "method": {"name": "r²SCAN, with Bader's analysis of the density", "program": "our DFT code", "known_error": "In our tests on over 100 crystals, our DFT code's and VASP's mean charges of an element differed by 0.01 e in the median, and by about 0.3 e at most, in perchlorates, where our DFT code's match a calculation with all the electrons."}, "notes": ["Sites are numbered by element in the order of the structure's list, and are given only where an element's atoms differ by 0.05 e or more.", "A Bader charge is not an oxidation state: in a salt it's usually smaller, and in an alloy it also counts how the atoms share the space.", "Our own script averages the atoms' charges, and gives any maximum of the density on a bond between two like atoms of a non-metal or metalloid to those atoms.", "Electrons between the atoms, as in an electride, count as an atom's unless the density has a maximum there.", "The values leave out spin–orbit coupling."], "caution": "The crystal's structure or ground state is in some doubt; see the notes after the results.", "structure": {"origin_choice": 2, "cell": {"a": 4.448, "c": 10.877}, "sites": [["Ca", "2c", 0.25, 0.25, 0.2308], ["Cu", "2a", 0.75, 0.25, 0], ["Cu", "2c", 0.25, 0.25, 0.6366], ["Sb", "2b", 0.75, 0.25, 0.5], ["Sb", "2c", 0.25, 0.25, 0.8674]], "relaxed_in": "r²SCAN", "starting_structure": "a calculated one from the Open Quantum Materials Database"}, "values": {"mean_charges_e": {"Ca": 1.45, "Cu": -0.15, "Sb": -0.58}, "charges_of_unlike_sites_e": {"Cu1": -0.08, "Cu2": -0.22, "Sb1": -0.32, "Sb2": -0.83}, "mean_basin_volumes_Å3": {"Ca": 15.1, "Cu": 16.7, "Sb": 29.6}}, "ground_state": {"method": "r²SCAN", "program": "our DFT code", "energy_above_hull_meV_per_atom": 44, "magnetic_order": "none"}, "notes_on_the_results": {"notes": ["The remaining notes are on the crystal's structure and ground state.", "Learned potentials relaxed some other structures of this formula and put them higher, and DFT didn't calculate them, so one may still be lower."]}, "run_times": {"this_property": ["Our DFT code, r²SCAN single point with Bader charges (10 atoms, 384 k-points): 34 s on 4 vCPUs (AMD EPYC)."]}}